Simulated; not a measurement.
{"formula": "TlS", "space_group": "I4/mcm", "property": "relaxed structure and ground state", "method": {"name": "r²SCAN+D3", "program": "dft", "in_general": "The crystal is relaxed with density functional theory in a plane-wave PAW code, using r²SCAN+D3, with spin. That is r²SCAN, a meta-GGA functional, with the D3(BJ) correction for dispersion forces. DFT starts from a learned potential's guess (PET-MAD or PET-OMat) where that lies near the starting structure, and from the starting structure too where the guess goes far. A few collinear magnetic orders are tried wherever a moment survives, and the relaxation keeps the starting symmetry unless such an order lowers it. All this is at 0 K, for perfectly ordered crystals, without zero-point energy, spin–orbit coupling or a Hubbard U. D3 adds an attraction between pairs of atoms, whose strength goes by their elements and their numbers of neighbours. It is used with Becke–Johnson damping and without its three-body term. D4 has one, but its pair terms differ too, since they depend on charges and have other fitted numbers. In the binding between layers, chains or molecules, that difference outweighed the triples in about half of 38 crystals that we compared. For some elements the pairs' strength can change abruptly with the number of neighbours, which put steps of up to 75 meV per atom in the energies of their measured crystals as we scaled the cells. Such steps turned up with Cr, Mn, Fe, Co, Ni, Ge, Mo, Tc, Ru, Pd, In, Sn, W, Re, Tl and Pb, though seldom with some of them.", "caveats": ["Spin–orbit coupling, which is left out, may narrow or close this gap. In our tests on 202 insulators with thallium, pooled over methods from PBE and r²SCAN to hybrids and G₀W₀, it took 0.15 eV off the gap in the median, and up to 1.0."]}, "notes": ["The dispersion term of r²SCAN+D3 can change abruptly with an atom's number of neighbours. As we scaled measured crystals' cells, this put steps of up to 6 meV per atom in the energies of some with Tl. We didn't check this crystal or its elements' references for such a step. One could make its cell and energy wrong."], "values": {"volume_Å3_per_atom": 25.98, "density_g_per_cm3": 7.56, "formation_energy_eV_per_atom": -0.335, "band_gap_eV": 0.68, "least_direct_gap_eV": 1.24, "magnetic_order": "none"}, "structure": {"cell": {"a": 7.784, "c": 6.861}, "sites": [["Tl", "4a", 0, 0, 0.25], ["Tl", "4b", 0, 0.5, 0.25], ["S", "8h", 0.1737, 0.6737, 0]], "relaxed_in": "r²SCAN+D3", "starting_structure": "a measured one from the Crystallography Open Database", "before_relaxation": {"space_group": "I4/mcm", "cell": {"a": 7.786, "c": 6.8}, "sites": [["Tl", "4a", 0, 0, 0.25], ["Tl", "4b", 0, 0.5, 0.25], ["S", "8h", 0.179, 0.679, 0]]}}, "measured": ["Measured at an unlisted temperature: a = 7.786 Å and c = 6.800 Å (Hahn and Klingler, Zeitschrift für anorganische und allgemeine Chemie 260, 110, 1949; COD 1538054). The relaxed volume is 0.8% larger. In the measured cell, the relaxed fractional coordinates put every atom within 0.06 Å of its measured place."], "notes_on_the_results": {"notes": ["Relaxed TlS: space group I4/mcm, 8 atoms in the primitive cell, 25.98 Å³ per atom, 7.56 g/cm³", "Neighbours: Tl1 has 8 S at 3.35 Å and 2 Tl at 3.43 Å [TlS₈ square antiprism]. Tl2 has 4 S at 2.57 Å [TlS₄ tetrahedron, angles 96 to 116°]. S has 6 Tl (2 at 2.57 and 4 at 3.35 Å, the nearest two 84° apart).", "Formation energy: −0.335 eV per atom, from hcp Tl (space group P6_3/mmc) and orthorhombic S₈ (space group Fddd).", "Magnetism: no moments survive from a start with parallel spins.", "Band gap (r²SCAN+D3): 0.68 eV, indirect, from the zone-boundary point k = (1, 0, 0) to a point near k = (0.5, 0.5, 0.26). The least direct gap is 1.24 eV, at a point near k = (1, 0, 0.07). Spin–orbit coupling, which is left out, may narrow or close this gap. In our tests on 202 insulators with thallium, pooled over methods from PBE and r²SCAN to hybrids and G₀W₀, it took 0.15 eV off the gap in the median, and up to 1.0. Here k is in the reciprocal axes of the conventional cell."]}, "run_times": {"this_calculation": ["r²SCAN+D3 single point (8 atoms, 45 k-points, spin-polarised): 22 s on 4 vCPUs (Intel Xeon).", "r²SCAN+D3 relaxation, 2 runs (8 atoms): 21 s (45 k-points, 7 steps) and 39 s (192 k-points, 4 steps) on 4 vCPUs (Intel Xeon).", "r²SCAN+D3 single point with band energies, 3 runs (8 atoms, 5×5×5 k-mesh): from 7 s (bands at 12 k-points) to 14 s (bands at 67 k-points) on 4 vCPUs (Intel Xeon), summing to 33 s.", "s-dftd3, D3 dispersion energies at several volumes (8 atoms): 2 s on 4 vCPUs (AMD EPYC).", "Together these used 7.8 vCPU-minutes."]}}